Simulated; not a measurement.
{"formula": "CoAlSi", "space_group": "P2_1/m", "property": "electric field gradients and quadrupole couplings", "method": {"name": "r²SCAN", "program": "dft", "known_error": "In our tests on 74 crystals, 83 quadrupole couplings of various elements lay typically 10% from the measured ones, and within 25% four times in five, though small ones can be far off."}, "notes": ["The gradients are for atoms at rest. Vzz is the tensor's principal value of largest size. A coupling is the size of eQVzz/h, for the isotope's tabulated quadrupole moment Q (Stone, IAEA, INDC(NDS)-0833, 2021).", "The remaining notes are on the crystal's structure and ground state.", "r²SCAN puts the magnetic metals Cr, Fe and Co too low in energy beside many of their compounds, so one that has been made can seem unstable, most of all where that element is among its competing phases."], "caution": "Some of these results are doubtful; see the notes after them.", "values": {"sites": {"Co": {"Vzz_1e21_V_per_m2": -3.38, "asymmetry": 0.66, "isotope": "59Co", "quadrupole_coupling_size_MHz": 34.4, "highest_NQR_line_MHz": 7.03}, "Al": {"Vzz_1e21_V_per_m2": 3.07, "asymmetry": 0.91, "Vzz_axis": "at 79° to its shortest bond (to Co)", "isotope": "27Al", "quadrupole_coupling_size_MHz": 10.9, "highest_NQR_line_MHz": 2.92}, "Si": {"Vzz_1e21_V_per_m2": -4.51, "asymmetry": 0.88}}}, "structure": {"cell": {"a": 4.54, "b": 3.862, "c": 4.836, "beta": 108.68}, "sites": [["Co", "2e", 0.1217, 0.25, 0.3876], ["Al", "2e", 0.1496, 0.25, 0.8988], ["Si", "2e", 0.6208, 0.25, 0.399]], "relaxed_in": "r²SCAN", "starting_structure": "a calculated one from the Alexandria database"}, "ground_state": {"method": "r²SCAN", "program": "dft", "energy_above_hull_meV_per_atom": 67, "magnetic_order": "none"}, "notes_on_the_results": {"notes": ["By Löwdin's projections, Al's p orbital along the axis of Vzz holds 0.62 electrons, and the two across it 0.78 each on average. These counts move charge from anions to cations, so they compare only between sites with like neighbours, and to about 0.03 electron. In our tests an imbalance of under 0.2 electron followed the gradient poorly.", "At Co and Si, a coarser mesh of k-points may change the gradient by up to a quarter, or by 0.04 × 10²¹ V/m² where it is small.", "Where the asymmetry is near 1, Vzz's sign and axis say little."]}, "run_times": {"this_property": ["r²SCAN single point with electric field gradients, 2 runs (6 atoms): 10 s (2,366 k-points) and 19 s (4,752 k-points) on 16 vCPUs (AMD EPYC).", "r²SCAN single point (6 atoms, 1,134 k-points): 29 s on 4 vCPUs (AMD EPYC).", "Together these used 9.7 vCPU-minutes."]}}